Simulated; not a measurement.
{"material": "amorphous Ge₂₉Si₁₈Se₅₃", "nominal_atomic_percent": {"Ge": 29.0, "Se": 53.0, "Si": 18.0}, "how_its_cells_were_made": "A learned potential (a NEP) cooled 6 melts of about 100 atoms (starting temperature 1200 K) at 0.7 K/ps, under 0.3 GPa, and another, PET-MAD, annealed them. VASP, in r²SCAN+rVV10 without spin, then relaxed each glass's atoms and volume at 0 K. The melts were cooled under a load, which was chosen to bring six trial glasses near their measured densities. So fast a quench leaves more disorder than a real glass has, and the composition may really crystallise or unmix.", "cell": "Number 4 of 6. One cell's values scatter about the glass's.", "atoms_in_the_cell": {"Ge": 29, "Se": 53, "Si": 18}, "structure": {"method": "A learned potential's quench, last relaxed in r²SCAN+rVV10 by our DFT code.", "cubic_cell_side_angstrom": 14.176, "positions_angstrom": {"Ge": [[13.39, 2.48, 5.03], [1.89, 10.99, 4.28], [13.65, 4.25, 6.74], [5.97, 8.8, 3.54], [7.04, 11.84, 8.56], [13.29, 7.55, 5.59], [6.9, 6.55, 10.2], [4.41, 0.25, 9.24], [7.73, 13.8, 7.15], [8.93, 7.27, 8.22], [10.0, 0.63, 7.36], [11.54, 13.34, 1.44], [8.51, 10.54, 10.15], [8.58, 10.8, 1.65], [4.09, 0.54, 0.09], [12.24, 10.58, 11.64], [6.57, 8.35, 5.92], [11.61, 0.7, 5.39], [10.12, 9.36, 8.78], [4.16, 11.27, 5.61], [11.44, 11.16, 7.51], [3.57, 8.0, 3.06], [9.84, 13.48, 13.47], [8.26, 7.8, 13.14], [11.64, 8.48, 10.47], [9.92, 11.46, 12.0], [8.19, 4.38, 6.63], [0.29, 3.4, 9.07], [6.48, 1.3, 8.45]], "Se": [[2.45, 3.19, 7.78], [7.91, 2.3, 10.04], [1.7, 5.2, 1.72], [7.0, 8.95, 11.29], [13.15, 7.55, 3.11], [7.67, 14.1, 12.52], [5.9, 3.23, 7.11], [3.44, 1.59, 10.94], [13.68, 11.85, 10.22], [2.77, 10.18, 1.94], [4.48, 2.87, 0.19], [12.92, 12.85, 5.18], [11.59, 5.54, 6.07], [2.9, 6.33, 9.55], [5.51, 5.51, 12.1], [2.68, 12.02, 12.1], [13.71, 1.15, 8.19], [1.75, 4.54, 12.38], [4.26, 9.43, 8.83], [6.18, 14.07, 5.31], [8.78, 3.88, 12.67], [13.45, 11.08, 13.68], [5.87, 11.25, 3.76], [5.13, 6.54, 6.6], [12.56, 3.95, 12.82], [5.39, 12.51, 10.19], [7.18, 0.7, 1.93], [10.07, 14.1, 3.51], [2.77, 7.76, 13.23], [2.97, 8.99, 5.32], [8.8, 7.62, 5.77], [13.46, 7.39, 13.6], [10.69, 13.17, 8.92], [8.59, 2.71, 4.75], [11.09, 3.88, 9.34], [12.99, 6.92, 9.23], [7.93, 8.49, 2.22], [11.25, 10.97, 2.38], [9.59, 11.1, 5.79], [0.43, 0.43, 12.85], [9.71, 9.77, 13.78], [12.86, 3.7, 3.04], [1.24, 1.2, 4.83], [0.99, 5.73, 5.37], [3.36, 13.73, 2.2], [7.21, 4.67, 1.9], [2.82, 13.59, 7.65], [5.84, 11.56, 0.19], [10.28, 2.37, 1.21], [10.44, 6.08, 1.15], [11.13, 0.8, 12.03], [4.81, 2.93, 3.77], [10.31, 6.83, 11.71]], "Si": [[4.91, 7.21, 8.81], [3.39, 6.05, 11.76], [11.7, 5.96, 13.41], [6.45, 2.14, 5.14], [4.43, 11.75, 1.98], [6.01, 2.69, 1.85], [5.72, 10.22, 7.29], [9.32, 2.84, 8.28], [6.29, 13.84, 0.08], [10.92, 12.11, 4.33], [9.09, 4.26, 0.72], [11.06, 5.98, 8.31], [1.24, 6.18, 13.87], [2.64, 0.09, 12.46], [0.01, 5.56, 3.24], [1.54, 1.25, 7.11], [10.69, 2.68, 13.16], [0.43, 12.39, 12.22]]}}, "density": {"method": "The volume that VASP's r²SCAN+rVV10 gave after the learned potential's quench.", "known_error": "It was about 4% under the measured density in 32 chalcogenide glasses and films.", "g_per_cm3": 3.96}, "thermal_conductivity": {"method": "Calculated by the harmonic theory of Allen and Feldman, in r²SCAN+rVV10 without spin, by our plane-wave PAW DFT code. That relaxed the cell's atoms again at its volume, to 0.003 eV/Å, and found its force constants by perturbation theory, at 300 eV and Γ. They were interpolated to 4×4×4 wavevectors, with the long-ranged forces of the Born charges. A mode's diffusivity sums its couplings to the others by the heat flux, and we gave that sum's delta function a Gaussian's standard deviation of 0.49 meV, which is four spacings of the lower half of the modes. The modes have Bose–Einstein statistics, and the structure is frozen at every temperature. Anharmonicity, the long free paths of sound waves, any electrons' heat and a film's interfaces are left out.", "known_error": "It usually reads low, and it failed its check on changes. For about 35 chalcogenide glasses and films at room temperature, it gave a median of about 0.75 of the measured value, and 0.6 to 1.15 for eight in ten. Most bulk selenides read about 0.7, as did Ge₂Sb₂Te₅, the best-measured film, while one laboratory's films and two Te-rich glasses mostly read high. It followed the changes among bulk Ge–Ga–Se glasses, but among like tellurides it did worse than assuming none. Other temperatures are unchecked, and many such glasses soften or crystallise below 600 K.", "at_300_k_w_per_m_k": 0.163, "along_x_y_and_z_at_300_k_w_per_m_k": [0.155, 0.145, 0.188], "by_temperature_w_per_m_k": {"100 K": 0.141, "150 K": 0.153, "200 K": 0.158, "250 K": 0.161, "300 K": 0.163, "400 K": 0.165, "500 K": 0.166, "600 K": 0.166}}, "dielectric_response": {"method": "Perturbation theory in r²SCAN+rVV10 by our DFT code, on one shifted k-point, with the ions' part from the harmonic modes at Γ. One soft mode can dominate that part in a cell.", "known_error": "These weren't checked against measurements, and defect levels in a quenched cell's gap can inflate them. In 99 chalcogenide cells the electronic constant was a median 6% above that of a method in VASP, and the static one 9%. In this cell, the program warned that the k-points may be too few for this response.", "electronic_dielectric_constant": 7.57, "static_dielectric_constant": 10.6, "mean_born_charges_e": {"Ge": 1.31, "Se": -1.47, "Si": 2.22}}, "run_times": ["r²SCAN+rVV10 relaxation, perturbation theory with a field and Allen–Feldman sums in our DFT code (100 atoms): 980 s on 16 vCPUs (AMD EPYC)."]}